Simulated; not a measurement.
{"formula": "K2Co3S4", "space_group": "Fddd", "property": "magnetic ground state among collinear orders", "method": {"name": "r²SCAN", "program": "dft", "known_error": "On insulators without a U in our tests, it told rightly whether a magnet has a net moment or is an antiferromagnet in 124 of 135, missed measured ordered moments by 0.4 μB on average, and gave an order to 9 of 22 that really have none. Its competing phases and elements may have used any of our builds. Put on one zero, their energies agreed within 0.13 meV per atom in nine of ten, but about one magnetic run in fifty ended in another state."}, "notes": ["The moments are spins alone, and a site's is that within a sphere whose radius is about 0.4 of its atom's shortest bond.", "A label such as Co1 counts that element's sites, in the structure's order."], "caution": "Some of these results are doubtful; see the notes after them.", "values": {"magnetic_order": "antiferromagnetic", "kind_of_order_is_decided_in_this_method": false, "net_moment_μB_per_formula_unit": 0.0, "site_moments_μB": {"Co1": [0.98, -0.98], "Co2": [0.98, -0.98]}, "list_of_orders": [{"order": "the ground state's order (spins opposed in none of the Co2–Co2 pairs at 2.81 Å, none of the Co1–Co2 pairs at 2.83 Å, all at 6.68 Å and all of the Co2–Co2 pairs at 7.23 Å)", "energy_meV_per_magnetic_atom": -0.3}, {"order": "parallel spins", "energy_meV_per_magnetic_atom": 0}, {"order": "spins opposed in half of the Co2–Co2 pairs at 2.81 Å, 1/4 of the Co1–Co2 pairs at 2.83 Å, 3/4 at 6.68 Å and half of the Co2–Co2 pairs at 7.23 Å", "energy_meV_per_magnetic_atom": 44}, {"order": "spins opposed in all of the Co2–Co2 pairs at 2.81 Å, half of the Co1–Co2 pairs at 2.83 Å, half at 6.68 Å and none of the Co2–Co2 pairs at 7.23 Å", "energy_meV_per_magnetic_atom": 88}]}, "structure": {"origin_choice": 2, "cell": {"a": 5.622, "b": 9.805, "c": 26.771}, "sites": [["K", "16g", 0.125, 0.125, 0.5457], ["Co", "8a", 0.125, 0.125, 0.125], ["Co", "16g", 0.125, 0.125, 0.3744], ["S", "32h", 0.1213, 0.2916, 0.07]], "relaxed_in": "r²SCAN", "starting_structure": "a calculated one from the Open Quantum Materials Database"}, "ground_state": {"method": "r²SCAN", "program": "dft", "energy_above_hull_meV_per_atom": 28}, "notes_on_the_results": {"notes": ["By their coarse meshes of k-points, the list's energies can be several meV off.", "The crystal lies 28 meV per atom above another structure of this formula, one built by analogy with a form of K₂Mn₃S₄, in space group P2/c.", "The magnetic order is undecided, since the lowest states are too close to rank with confidence. One of them has a net moment of 3.0 μB per formula unit, and the values are for another. Spins are parallel out to 5.65 Å, and opposed in all of the Co1–Co2 pairs at 6.68 Å and in all of the Co2–Co2 pairs at 7.23 Å. The spins form alternating (001) layers, 6.7 Å apart.", "This is the lowest state found from 21 collinear starts. The list's distances and energies, per Co, are from rougher runs with fewer k-points, on the structure relaxed from parallel spins. With the full k-points, and relaxed only where that promised a gain, this state lies 0.3 meV per Co below parallel spins. Relaxing this order promised next to no gain, so its structure is the one to which the parallel start relaxed. The gap depends on the order: in r²SCAN and on the same k-points, another state, with a net moment of 3.0 μB per formula unit, has a gap that is 0.09 eV narrower. The list leaves out further states, from +44 up.", "Without a U, the gap in r²SCAN of a compound with moments on an open d shell can be several times too narrow."]}}